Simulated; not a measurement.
{"formula": "Pd3Si", "space_group": "Pnma", "property": "plasma frequency and Fermi velocity", "method": {"name": "r²SCAN", "program": "The DFT code and BoltzTraP2 26.3.1", "known_error": "In our tests on 28 metals, its plasma frequencies missed the measured ones by 13% in the median and were mostly too high, most of all in the magnets Fe and FeSn, at 1.7 and 2.6 times the measured."}, "notes": ["BoltzTraP2 interpolated the bands from 1062 irreducible k-points. The sums over the Fermi surface are at 300 K, without spin–orbit coupling. The plasma frequency is Drude's, unscreened. All electrons are taken to have one mean free path λ, which isn't calculated. Correlations that make electrons heavier are left out."], "caution": "The crystal's structure or ground state is in some doubt; see the notes after the results.", "values": {"plasma_frequency_eV": 2.71, "rms_fermi_velocity_1e5_m_per_s": 4.43, "resistivity_times_mean_free_path_1e-16_ohm_m2": 31.9, "lowest_plasma_frequency_eV": 2.5, "highest_plasma_frequency_eV": 3.04, "resistivity_times_mean_free_path_along_best_axis_1e-16_ohm_m2": 28.3, "resistivity_times_mean_free_path_along_worst_axis_1e-16_ohm_m2": 35.4}, "structure": {"cell": {"a": 5.83, "b": 7.548, "c": 5.276}, "sites": [["Pd", "4c", 0.0056, 0.25, 0.0973], ["Pd", "8d", 0.1777, 0.0525, 0.6758], ["Si", "4c", 0.393, 0.25, 0.9692]], "relaxed_in": "r²SCAN", "starting_structure": "a calculated one from the Materials Project"}, "ground_state": {"method": "r²SCAN", "program": "dft", "energy_above_hull_meV_per_atom": 0, "magnetic_order": "none"}, "notes_on_the_results": {"notes": ["The plasma frequency is 3.04 eV along b, 2.55 along c and 2.50 along a, with a root mean square of 2.71.", "The resistivity times λ is 28.3 × 10⁻¹⁶ Ω m² along b, 32.6 along a and 35.4 along c, with a harmonic mean of 31.9.", "The remaining notes are on the crystal's structure and ground state.", "Learned potentials relaxed some other structures of this formula and put them higher, and DFT didn't calculate them, so one may still be lower."]}, "run_times": {"this_property": ["r²SCAN single point with band energies, 8 runs (16 atoms, 200 k-points): from 15 s (bands at 70 k-points) to 61 s (bands at 531 k-points) on 16 vCPUs, summing to 5.4 min.", "BoltzTraP2, band interpolation and Boltzmann transport, 4 runs (16 atoms, 8 bands): from 4 s (70 irreducible k-points) to 9 s (1,062 irreducible k-points) on 4 vCPUs (AMD EPYC), summing to 24 s.", "Together these used 88 vCPU-minutes."]}}